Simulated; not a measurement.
{"kind": "a ferroelectric domain wall in a random alloy", "material": "Zn₀.₈₃₃Mg₀.₁₆₇O", "phase": "wurtzite (P6₃mc), whose non-polar parent has flat hexagonal layers. That phase is assumed, and needn't be the stable one, nor switch in practice", "condition": "on its own relaxed lattice", "wall": "180° wall on (10-10), the zigzag inversion boundary IDB*", "method": "Plane-wave PAW DFT at 0 K, with no applied field and no zero-point energy, in the DFT code, whose builds are named with the runs below. The main method is r²SCAN+rVV10, on whose forces the structures were relaxed. The periodic cell has 216 sites and two walls, and is 25 Å long. It holds one random arrangement (number 2), with the guests spread evenly over the planes, and its lattice is the single domain's, relaxed in the host's shape. The wall's energy is the mean of four walls, from two cells in which the domains have changed places, so that the alloy's local preference for either domain cancels. One wall was then put at four places, 2.8 Å apart, which climbing elastic bands join, with the wall held flat, so that all the rows of atoms in one plane reverse together. A wall that moves row by row meets lower barriers. The learned potential PET-MAD proposed starts and steps. It relaxed 6 shaken copies of each single domain, 11 of each place of the wall and several starting paths for each band, and DFT tried the lowest. A copy of a single domain in which a row had reversed wasn't counted, though in a rich alloy one can be lower. The values in r²SCAN, PBEsol, LDA and HSE06 are single points on the main method's structures, stretched as each one's lattice of the pure host is, which tend to agree better than separate relaxations would. In a rich alloy the pure host's stretch leaves the other methods under stress. The DFT code's energies are on a shifted 2×2×1 k-mesh, at a cutoff of 540 eV (510 in HSE06). Its search for lower electronic states was on for each of those points, which were closed shells, without spin.", "numerical_checks": "One arrangement in a small cell is only a sample. Along one series of AlScN the wall's energy strayed from a smooth trend by up to about 20%. Barriers hold only for the cell that is named, since in AlN eight lone defects' effects on one changed by 100% of their mean size, on average, in a cell of twice the area.", "series": ["The 180° wall on (10-10), the zigzag inversion boundary IDB*, in ZnO alloyed with Mg, in arrangement 2, changing the share of its Zn that is replaced", "The 180° wall on (10-10), the zigzag inversion boundary IDB*, in ZnO with about 17% of its Zn replaced, in arrangement 2, changing the guests"], "lab_check": "No measured barrier or binding energy was found, nor any directly measured wall energy, so those are unchecked. The main method met five of six marks on walls' structure and gap, which were set beforehand. At GaN's (10-10) wall one domain's Ga layers lie 7.5 pm along c from the other's N layers, against a measured 8 ± 1 (7% less), and the wall expands by 4.7 pm, against 0 ± 4, which is the miss (1.7% of the planes' spacing; Labat et al., doi:10.1021/acsnano.5b03857). That plane is lower than (11-20), as is seen. The gap there is unchanged within 0.4%, where luminescence suggests a fall of 0.55% (arXiv:1607.04036). That met its mark only barely, so small changes of a gap shouldn't be trusted. In GaN with 31% Sc, the steps between facing columns are 2% larger for the metals, and 15% smaller for N, than those imaged in a film that its authors modelled at that share (arXiv:2312.08645).", "wall_energy_mJ_per_m2": {"r²SCAN+rVV10": 177, "r²SCAN": 161, "PBEsol": 157, "LDA": 181, "HSE06": 141}, "mean_barrier_of_the_three_steps_in_both_directions_mJ_per_m2": {"r²SCAN+rVV10": 231, "r²SCAN": 226, "PBEsol": 220, "LDA": 246, "HSE06": 226}, "agreement": "The methods agree on the sign of the wall's energy, and span 22% of the largest value. The methods agree on the sign of the mean barrier to one step of the wall, and span 11% of the largest value.", "frame": "The wall lies in the xy plane, with the domain A above it and B below, and a step moves it upwards, so that B grows. From the non-polar parent, A's cations are shifted against its anions towards +x, and B's towards −x, and at a 90° wall both towards +z as well. A row is a line of atoms along x.", "steps": [{"band": 1, "cations_in_the_rows_that_reverse": {"Mg": 2, "Zn": 10}, "barrier_upwards_and_downwards_eV": {"r²SCAN+rVV10": [1.398, 1.399], "r²SCAN": [1.379, 1.379], "PBEsol": [1.34, 1.341], "LDA": [1.462, 1.465], "HSE06": [1.383, 1.383]}}, {"band": 2, "cations_in_the_rows_that_reverse": {"Zn": 10, "Mg": 2}, "barrier_upwards_and_downwards_eV": {"r²SCAN+rVV10": [1.403, 1.374], "r²SCAN": [1.384, 1.356], "PBEsol": [1.349, 1.324], "LDA": [1.472, 1.45], "HSE06": [1.388, 1.362]}}, {"band": 3, "cations_in_the_rows_that_reverse": {"Mg": 2, "Zn": 10}, "barrier_upwards_and_downwards_eV": {"r²SCAN+rVV10": [1.528, 1.573], "r²SCAN": [1.511, 1.556], "PBEsol": [1.465, 1.5], "LDA": [1.59, 1.616], "HSE06": [1.515, 1.554]}}], "in_r²SCAN+rVV10": {"lattice_Å": {"a": 3.231, "c": 5.18}, "shift_between_the_domains_as_a_share_of_the_pure_host's": 0.985, "wall's_area_in_the_cell_Å2": 100.4, "pure_host's_wall_energy_mJ_per_m2": 185, "bonds_and_charges": {"about": "An ion's neighbours are the counter-ions within 1.27 times the mean of its three shortest bonds.", "in_a_single_domain": {"Zn": {"ions_by_number_of_neighbours": {"4": 90}, "shortest_mean_longest_bond_Å": [1.96, 1.969, 1.982], "least_and_most_Bader_charge": [1.27, 1.29]}, "O": {"least_and_most_Bader_charge": [-1.5, -1.29]}, "Mg": {"ions_by_number_of_neighbours": {"4": 18}, "shortest_mean_longest_bond_Å": [1.952, 1.959, 1.968], "least_and_most_Bader_charge": [1.74, 1.74]}}, "within_2.9_Å_of_the_walls": {"Zn": {"ions_by_number_of_neighbours": {"4": 40}, "shortest_mean_longest_bond_Å": [1.94, 1.968, 2.042], "least_and_most_Bader_charge": [1.27, 1.29]}, "O": {"least_and_most_Bader_charge": [-1.48, -1.29]}, "Mg": {"ions_by_number_of_neighbours": {"4": 8}, "shortest_mean_longest_bond_Å": [1.939, 1.956, 1.996], "least_and_most_Bader_charge": [1.74, 1.74]}}}}, "gap_on_the_k-mesh,_which_misses_Γ,_in_a_single_domain_and_with_the_walls_eV": {"r²SCAN+rVV10": [2.32, 2.34], "HSE06": [3.56, 3.57]}, "structure_in_r²SCAN+rVV10": {"about": "The atoms within 2.9 Å of the plane where the domains were joined, in Å.", "cell": [[10.36, 0.0, 0.0], [0.0, 9.694, 0.0], [-0.006, 1.613, 25.31]], "atoms": ["Mg -0.252 6.453 -1.882", "O 2.934 6.459 -1.906", "Zn -0.255 -0.015 -1.881", "O 2.943 0.005 -1.896", "Zn -0.267 3.245 -1.887", "O 2.944 3.219 -1.901", "Zn 4.913 6.456 -1.882", "O 8.145 6.454 -1.894", "Zn 4.922 -0.004 -1.875", "O 8.127 -0.005 -1.890", "Zn 4.923 3.225 -1.876", "O 8.116 3.232 -1.892", "Zn 2.362 8.077 -0.984", "O 0.334 8.064 -0.975", "Zn 2.342 1.619 -0.977", "O 0.301 1.617 -0.966", "Zn 2.371 4.834 -0.983", "O 0.344 4.849 -0.965", "Zn 7.539 8.068 -0.989", "O 5.511 8.070 -0.964", "Mg 7.550 1.611 -0.974", "O 5.554 1.610 -0.975", "Zn 7.523 4.849 -0.986", "O 5.494 4.845 -0.961", "Zn 0.378 8.076 0.982", "O 2.410 8.083 0.976", "Zn 0.369 1.617 0.996", "O 2.397 1.605 0.979", "Zn 0.403 4.838 0.994", "O 2.441 4.842 0.978", "Zn 5.565 8.081 1.003", "O 7.595 8.077 0.980", "Zn 5.576 1.602 0.996", "O 7.610 1.611 0.980", "Mg 5.556 4.844 0.993", "O 7.550 4.842 0.987", "Mg 3.003 9.691 1.883", "O -0.181 9.688 1.924", "Zn 3.004 3.213 1.890", "O -0.204 3.236 1.915", "Zn 3.002 6.473 1.891", "O -0.201 6.454 1.903", "Zn 8.199 9.692 1.899", "O 4.964 9.694 1.913", "Zn 8.177 3.233 1.899", "O 4.982 3.221 1.903", "Zn 8.182 6.452 1.888", "O 4.980 6.460 1.911"]}, "run_times": ["r²SCAN+rVV10 relaxation of the unit cell, with starts or steps proposed by the learned potential PET-MAD, and its Berry phases (4 atoms): 22 s on 8 vCPUs (AMD EPYC).", "r²SCAN+rVV10 relaxations and elastic bands of a clean wall in the DFT code, with starts or steps proposed by the learned potential PET-MAD (36 atoms): 310 s on 8 vCPUs (AMD EPYC).", "r²SCAN+rVV10 single points, with a search for lower electronic states (36 atoms): 49 s on 8 vCPUs (AMD EPYC).", "r²SCAN+rVV10 relaxations of the alloy's two single domains, in the DFT code, with starts or steps proposed by the learned potential PET-MAD (216 atoms): 279 s on 16 vCPUs (Intel Xeon).", "r²SCAN+rVV10 relaxations of the alloy with the wall at one place, in the DFT code, with starts or steps proposed by the learned potential PET-MAD, 5 runs (216 atoms): 188 to 366 s each on 16 vCPUs (AMD EPYC, Intel Xeon).", "r²SCAN+rVV10 elastic bands of one step of the wall, in the DFT code, with starts or steps proposed by the learned potential PET-MAD, 3 runs (216 atoms): 1,488 to 1,965 s each on 16 vCPUs (AMD EPYC).", "r²SCAN+rVV10 single points, with a search for lower electronic states (216 atoms): 887 s on 16 vCPUs (AMD EPYC).", "r²SCAN relaxation of the unit cell, with starts or steps proposed by the learned potential PET-MAD, and its Berry phases (4 atoms): 23 s on 8 vCPUs (AMD EPYC).", "r²SCAN single points, with a search for lower electronic states (216 atoms): 814 s on 16 vCPUs (AMD EPYC).", "PBEsol relaxation of the unit cell, with starts or steps proposed by the learned potential PET-MAD, and its Berry phases (4 atoms): 19 s on 8 vCPUs (AMD EPYC).", "PBEsol single points, with a search for lower electronic states (216 atoms): 579 s on 16 vCPUs (AMD EPYC).", "LDA relaxation of the unit cell, with starts or steps proposed by the learned potential PET-MAD, and its Berry phases (4 atoms): 22 s on 8 vCPUs (AMD EPYC).", "LDA single points, with a search for lower electronic states (216 atoms): 666 s on 16 vCPUs (AMD EPYC).", "HSE06 relaxation of the unit cell, with starts or steps proposed by the learned potential PET-MAD (4 atoms): 25 s on 8 vCPUs (AMD EPYC).", "HSE06 single points, with a search for lower electronic states (216 atoms): 221 s on one H200."]}